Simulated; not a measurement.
{"formula": "Ag3PdF8", "space_group": "R-3m", "property": "surface energy and work function", "of": {"face": "(0 1 -1 2)", "termination": "half a plane of Ag, with F at 0.16 Å beneath it as cut"}, "method": {"name": "r²SCAN on a slab", "program": "dft", "known_error": "In our r²SCAN tests on four faces of Fe and Ni, work functions were 0.25 to 1.0 eV too low, and Fe's mean surface energy matched measurement; other magnets' are untested."}, "notes": ["The slab was started in the crystal's magnetic order, and no other was tried at the face.", "The surface stress is rough: in our test on one face of a metal, it went from 0.8 to 1.9 N/m with the mesh and the thickness.", "The cut leaves half of one plane on each side, and a face that ends in a whole plane can have very different values.", "The slab is bare and stoichiometric. A learned potential (PET-OMat) chose its cut and starting positions, from which r²SCAN relaxed it. A reconstruction may have been missed, and no other thickness was tried.", "The remaining notes are on the crystal's structure and ground state.", "Without a U, r²SCAN can turn an insulating oxide or halide with moments into a metal.", "r²SCAN can give a metal moments that are too large, or that the real one lacks, and can choose the wrong order."], "caution": "The crystal's structure or ground state is in some doubt; see the notes after the results.", "structure": {"cell": {"a": 7.495, "c": 10.135}, "sites": [["Ag", "9d", 0.5, 0, 0.5], ["Pd", "3b", 0, 0, 0.5], ["F", "6c", 0, 0, 0.1514], ["F", "18h", 0.1248, 0.8752, 0.6056]], "relaxed_in": "r²SCAN", "starting_structure": "a guess, made by putting other elements into another crystal's structure, and relaxing or resizing it with learned potentials", "slab": {"atoms": 72, "thickness_A": 12.0, "surface_cell": {"a": 7.5, "b": 10.98, "gamma": 90.0}}}, "values": {"surface_energy_J_per_m2": 0.51, "work_function_eV": 6.54, "tensile_surface_stress_averaged_over_directions_N_per_m": 0.3, "outer_atoms_move_out_from_slab_middle_A": {"Ag": -0.23}}, "ground_state": {"method": "r²SCAN", "program": "dft", "energy_above_hull_meV_per_atom": 0, "magnetic_order": "ferromagnetic", "kind_of_order_is_decided_in_this_method": false}, "notes_on_the_results": {"notes": ["The cut breaks 14.6 Ag–F (2.17 to 2.37 Å) bonds per nm², besides 9.7 Ag–F (2.70 Å) contacts, for the two new faces together.", "Another cut of this face gives 0.49 J/m², as the mean of its two sides.", "The remaining notes are on the crystal's structure and ground state.", "The magnetic order is undecided, since the lowest states are too close to rank with confidence.", "The ground state's Fermi level lies about 0.3 eV below a gap of about 0.6 eV, with 1 hole between them for every 12 atoms."]}, "run_times": {"this_property": ["The learned potential PET-OMat, first guess at the structure, which DFT may not use (12 atoms): 7 s on 4 vCPUs (Intel Xeon).", "The learned potential PET-OMat, screening and relaxations of candidate slabs, 3 runs (at most 96 atoms): from 1.8 min (1 face) to 6.7 min (13 faces) on 16 vCPUs, summing to 11 min.", "r²SCAN relaxation in a fixed cell, 4 runs (spin-polarised, cell with vacuum): from 38 s (48 atoms, 25 k-points, 5 steps) to 2.9 min (72 atoms, 20 k-points, 6 steps) on 16 vCPUs (AMD EPYC), summing to 5.6 min.", "r²SCAN single point, 8 runs (spin-polarised): from 35 s (48 atoms, 64 k-points, cell with vacuum) to 2.5 min (72 atoms, 40 k-points, cell with vacuum) on 16 vCPUs, summing to 12 min.", "Together these used 7.8 vCPU-hours.", "These runs were for 4 cuts of its faces together."]}}